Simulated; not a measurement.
{"formula": "Li2MgSi", "space_group": "P-43m", "property": "point defect", "of": {"defect": "Fe on Mg's site", "site": ["Mg", "3c", 0, 0.5, 0.5]}, "method": {"name": "HSE06 supercell at one k-point, with the atoms held where r²SCAN left them after a search in PBEsol, and corrected for its size", "program": "VASP 6.6.1, with our DFT code for the band gap and the permittivities, our DFT code for the step to the valence-band top, and pydefect 0.10.1 for the correction", "known_error": "Twelve levels of V to Ni in five semiconductors, none an oxide or halide, lay 0.2 eV too near the valence band on average and up to 0.75. Any check of this hybrid's levels against measurement, here or in the notes, used r²SCAN's step from the supercell's highest filled level to the valence-band top. None was repeated with the hybrid's own step, which is used here. That step is calculated in our DFT code, and is taken to be the same in VASP."}, "notes": ["Where Fe has a partly filled d or f shell, its levels are less sure, since its structures and spins come from semilocal functionals, and a hybrid too can misplace such a shell.", "An electron that might trap itself beside it wasn't sought. Only the nearest neighbours are listed, so longer bonds may be left out.", "The remaining notes are on the crystal's structure and ground state.", "A real form can lie above another if it is made at high pressure or temperature. DFT can also misrank two forms, as r²SCAN puts rutile above anatase, and hcp Co above bcc."], "caution": "Some of these results are doubtful; see the notes after them.", "structure": {"cell": {"a": 6.348}, "sites": [["Li", "1a", 0, 0, 0], ["Li", "3d", 0.5, 0, 0], ["Li", "4e", 0.227, 0.227, 0.227], ["Mg", "1b", 0.5, 0.5, 0.5], ["Mg", "3c", 0, 0.5, 0.5], ["Si", "4e", 0.7526, 0.7526, 0.7526]], "relaxed_in": "r²SCAN", "starting_structure": "a calculated one from the Materials Project"}, "values": {"host_band_gap_eV": 0.49, "stable_charges": [0, -1], "transition_levels": [{"charges": "0/-1", "above_valence_band_eV": 0.38, "below_conduction_band_eV": 0.12}]}, "ground_state": {"method": "r²SCAN", "program": "our DFT code", "energy_above_hull_meV_per_atom": 7, "magnetic_order": "none"}, "notes_on_the_results": {"notes": ["Charges from +4 to −2 were calculated, in a supercell of 64 atoms whose images lie 11.0 Å apart. There, at one mean-value k-point, away from Γ, VASP relaxed 35 defect structures with PBEsol, and then, with r²SCAN, the best at each charge that the defect held. A relaxation stops, often at its first step in the second functional, once it is predicted to gain under 4 meV more in the first or 8 meV in the second, and that gain is counted. One that runs out of steps may have up to 50 meV left. The size correction (after Kumagai and Oba) uses a static permittivity of 25, from our DFT code's perturbation theory with r²SCAN. That functional gives this crystal a direct gap of only 0.46 eV, so the permittivity is a rough one, from a coarse k-mesh that avoids the points of high symmetry. Of two sites it is on the one that is lowest at a charge of 0, by 0.32 eV in PBEsol. Its other charges were started only there, and on another site its levels may differ.", "VASP then ran HSE06 on three of the defect's structures and on the perfect cell, with the atoms held. Those are the states that were stable in r²SCAN or might become so, with any other spin that lay lowest in PBEsol but that neither of the two could hold, and the hybrid hasn't tested any other charge. The valence-band top is the perfect cell's highest level, moved by HSE06's own step from its k-point to the true top, and the gap of 0.5 eV is HSE06's by our DFT code. The step from the perfect cell's highest filled level to the valence-band top is 0.61 eV, by two HSE06 runs in our DFT code on r²SCAN's structures: the perfect supercell at its one k-point, and the crystal's own cell on a k-mesh. Having only one k-point shifts that level, usually downwards through the exact exchange, and counting the step from it cancels that error.", "As the Fermi level rises through the gap, the defect's charge goes from 0 to −1. (0/−1) lies 0.38 eV above the valence-band top and 0.12 eV below the conduction-band bottom. No positive state was found to be stable in the gap (though the crossing (+1/0) lies only 0.18 eV inside the valence band).", "Counting from the valence-band top, the study from r²SCAN's energies, in the same gap, has (+1/0) at 0.19 eV; (0/−1) at 0.43 eV.", "At a charge of 0, with four unpaired electrons and 95% of the atoms' spin on one Fe, it has 4 Si at 2.58 to 2.62 Å, 8 Li at 2.63 to 3.18 Å and 2 Mg at 3.20 Å, where Mg had 4 Si at 2.76 Å, 8 Li at 2.84 to 3.17 Å and 2 Mg at 3.17 Å. At a charge of −1, with three unpaired electrons and 96% of the atoms' spin on one Fe, it has 8 Li at 2.62 to 3.17 Å, 4 Si at 2.64 to 2.71 Å and 2 Mg at 3.17 Å, where Mg had 4 Si at 2.76 Å, 8 Li at 2.84 to 3.17 Å and 2 Mg at 3.17 Å.", "The remaining notes are on the crystal's structure and ground state.", "The crystal lies 7 meV per atom above another structure of this formula, one from our own calculations in space group P6_3mc.", "In r²SCAN, a gap as narrow as this crystal's is often half the real one, or less."]}, "run_times": {"this_property": ["Our DFT code, r²SCAN single point (16 atoms, 54 k-points): 8 s on 4 vCPUs (AMD EPYC).", "Our DFT code, HSE06 single point with band energies (16 atoms, 54 k-points, bands at 2 k-points): 37 s on 16 vCPUs (AMD EPYC).", "Our DFT code, r²SCAN single point with band energies (16 atoms, 5×5×5 k-mesh, bands at 4 k-points): 8 s on 4 vCPUs (AMD EPYC).", "Our DFT code, r²SCAN DFPT permittivity and Born charges with their ground state (16 atoms, 32 k-points): 2.0 min on 4 vCPUs (AMD EPYC).", "Our DFT code, r²SCAN DFPT Γ-point phonons with their ground state (16 atoms, 32 k-points): 2.8 min on 16 vCPUs (AMD EPYC).", "pydefect, finite-size charge corrections, 38 runs: 2 to 4 s each on 4 vCPUs (AMD EPYC), summing to 83 s.", "Our DFT code, HSE06 single point of the perfect supercell for the step to the valence-band top (64 atoms, 1 k-point): 25 s on 16 vCPUs (Intel Xeon).", "Our DFT code, HSE06 single point with band edges for the step to the valence-band top (16 atoms, 64 k-points): 12 s on 16 vCPUs (Intel Xeon).", "Its runs, timed or not, include those on the perfect crystal, and the semilocal search for the defect's structures."]}}